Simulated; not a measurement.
{"formula": "Cu2MoO4", "space_group": "Fd-3m", "property": "Seebeck coefficient against doping and temperature", "of": {"carriers": "holes"}, "method": {"name": "Boltzmann equation at a constant relaxation time, on HSE06's bands with spin–orbit coupling, as our own script fitted them to its levels and r²SCAN's", "program": "The DFT code and BoltzTraP2 26.3.1", "known_error": "In our tests on 16 doped crystals with gaps under 1 eV in r²SCAN, it missed 66 measured coefficients by 20 μV/K in the median, and nine in ten by under 70."}, "notes": ["BoltzTraP2 interpolated the bands from 46 k-points that symmetry leaves distinct, and misses further points near the edges by about 3 meV.", "Each mass is that of one parabolic band with as many holes and the same conductivity or Seebeck coefficient.", "While one sign of carrier conducts, the coefficient depends on how the relaxation time changes with energy, and not on its length. The second set of values has scattering in proportion to the density of states, which in doped crystals missed measurements by more, nearly always falling short, and sometimes had the wrong sign.", "Doping only moves the Fermi level in the static crystal's bands, which is crude at 10²¹ per cm³. Phonon drag and polarons are left out, and whether the crystal can be so doped or so heated isn't calculated.", "The remaining notes are on the crystal's structure and ground state.", "r²SCAN binds monovalent Cu in oxides too weakly against divalent Cu and the metal, by about 0.1 eV for each Cu atom in our test against measurement. So it makes Cu₂O unstable against CuO and Cu, though the real one is stable.", "r²SCAN puts Cu's and Ag's filled d levels too high, so such a compound's gap is typically 0.8 to 1.5 eV too narrow, and can close."], "caution": "Some of these results are doubtful; see the notes after them.", "values": {"net_doping_per_cm3": [1e+18, 1e+19, 1e+20, 1e+21], "seebeck_coefficient_microvolt_per_K": {"300 K": [724, 527, 338, 181], "600 K": [851, 653, 455, 264], "900 K": [899, 700, 502, 306]}, "seebeck_coefficient_with_scattering_by_density_of_states_microvolt_per_K": {"300 K": [573, 376, 188, 61], "600 K": [729, 531, 335, 155], "900 K": [811, 613, 416, 225]}, "conductivity_over_relaxation_time_1e18_per_ohm_m_s": {"300 K": [0.0073, 0.073, 0.71, 6.3], "600 K": [0.0046, 0.046, 0.46, 4.3], "900 K": [0.0033, 0.033, 0.33, 3.2]}, "undoped_seebeck_coefficient_microvolt_per_K": {"900 K": -523}, "undoped_seebeck_coefficient_with_scattering_by_density_of_states_microvolt_per_K": {"900 K": -721}, "undoped_conductivity_over_relaxation_time_1e18_per_ohm_m_s": {"900 K": 0.0001}, "undoped_carriers_of_each_sign_per_cm3": {"900 K": 8900000000000000.0}, "fermi_level_below_the_valence_band_top_eV": {"300 K": [-0.14, -0.08, -0.01, 0.06], "600 K": [-0.37, -0.25, -0.13, 0.0], "900 K": [-0.63, -0.45, -0.27, -0.09]}, "conductivity_mass_in_electron_masses": {"300 K": [3.9, 3.9, 4.0, 4.5], "600 K": [6.1, 6.1, 6.1, 6.5], "900 K": [8.5, 8.5, 8.5, 8.8]}, "seebeck_mass_in_electron_masses": {"300 K": [6.0, 6.0, 6.4, 8.1], "600 K": [8.0, 8.0, 8.0, 8.2], "900 K": [7.7, 7.7, 7.7, 7.6]}, "highest_power_factor_over_relaxation_time_1e10_W_per_m_K2_s": {"300 K": 21, "600 K": 30, "900 K": 30}, "doping_at_that_power_factor_per_cm3": {"300 K": 1e+21, "600 K": 1e+21, "900 K": 1e+21}, "seebeck_coefficient_at_that_power_factor_microvolt_per_K": {"300 K": 181, "600 K": 264, "900 K": 306}, "gap_of_these_bands_eV": 1.94}, "structure": {"origin_choice": 2, "cell": {"a": 8.577}, "sites": [["Cu", "16c", 0, 0, 0], ["Mo", "8b", 0.375, 0.375, 0.375], ["O", "32e", 0.2531, 0.2531, 0.2531]], "relaxed_in": "r²SCAN", "starting_structure": "a calculated one from the Open Quantum Materials Database"}, "ground_state": {"method": "r²SCAN", "program": "dft", "energy_above_hull_meV_per_atom": 104, "magnetic_order": "none"}, "notes_on_the_results": {"notes": ["The bands are r²SCAN's, corrected by a fit to HSE06's own levels at 34 k-points. Near the edges the fit misses a point that is left out of it by about 2 meV, on average.", "The bands have a gap of 1.94 eV, against a gap of 1.00 eV in r²SCAN with spin–orbit coupling.", "Within 0.3 eV of their top, the valence bands have maxima at Γ (one valley), at Γ (one valley, shared by 2 bands, 0.06 eV lower), at L (4 valleys, 0.07 eV lower) and at a point near k = (0.36, 0.36, 0.36) (8 valleys, 0.23 eV lower). Here k is in the reciprocal axes of the conventional cell. Valleys with a barrier of under 15 meV between them count as one.", "The undoped values hang on the gap, and the coefficient above all on the assumption that electrons and holes have the same relaxation time. At 900 K they hold only for a perfect crystal, since a real one's defects can outnumber so few carriers. At 900 K the coefficient can be tens of μV/K off, since the sums count no state over 18 kT from the Fermi level. At 300 and 600 K the gap is too wide for the sums to give them.", "The highest power factor is sought among the dopings of 10¹⁷ to 10²¹ per cm³ that give the coefficient the carriers' own sign, and leave the Fermi level within 0.5 eV of the gap. At 300, 600 and 900 K it is still rising at one of those limits."]}, "run_times": {"this_property": ["r²SCAN+SOC single point with band energies, 2 runs (14 atoms, 4×4×4 k-mesh): 10 s (bands at 16 k-points) and 14 s (bands at 63 k-points) on 16 vCPUs (AMD EPYC).", "r²SCAN+SOC single point with band energies, 2 runs (14 atoms, 4×4×4 k-mesh): 14 s (bands at 4 k-points) and 15 s (bands at 7 k-points) on 4 vCPUs (AMD EPYC).", "Gaussian-process model of a hybrid's correction to the bands, 3 runs: 2 s each on 4 vCPUs (AMD EPYC), summing to 6 s.", "HSE06+SOC single point with band energies, 2 runs (14 atoms, 3×3×3 k-mesh, light settings): 70 s (bands at 12 k-points) and 96 s (bands at 18 k-points) on 16 vCPUs (AMD EPYC).", "BoltzTraP2, band interpolation and Boltzmann transport (14 atoms, 19 bands, 46 irreducible k-points): 11 s on 4 vCPUs (AMD EPYC).", "BoltzTraP2, band interpolation and search for valleys (14 atoms, 19 bands, 46 irreducible k-points): 4 s on 4 vCPUs (AMD EPYC).", "Together these used 54 vCPU-minutes."]}}